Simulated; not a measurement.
{"formula": "Pd5Ag2Bi2", "space_group": "C2/m", "property": "electric field gradients and quadrupole couplings", "method": {"name": "r²SCAN", "program": "our DFT code", "known_error": "In our tests on 74 crystals, 83 quadrupole couplings of various elements lay typically 10% from the measured ones, and within 25% four times in five, though small ones can be far off."}, "notes": ["The gradients are for atoms at rest. Vzz is the tensor's principal value of largest size. A coupling is the size of eQVzz/h, for the isotope's tabulated quadrupole moment Q (Stone, IAEA, INDC(NDS)-0833, 2021, and for Bi arXiv:2503.19488). A site's number counts its element's sites in the structure's order. The gradients are calculated with harder PAW data than usual, which can change the gradients at elements other than Bi by about a tenth.", "Spin–orbit coupling is left out, which can move the gradients at and beside Bi. In our tests it moved some heavy elements' by next to nothing, and Bi's in Bi₂Se₃ by over half."], "caution": "Some of these results are doubtful; see the notes after them.", "values": {"sites": {"Pd1": {"Vzz_1e21_V_per_m2": -6.93, "asymmetry": 0.12, "isotope": "105Pd", "quadrupole_coupling_size_MHz": 111, "highest_NQR_line_MHz": 33.1}, "Pd2": {"Vzz_1e21_V_per_m2": -3.77, "asymmetry": 0.06, "isotope": "105Pd", "quadrupole_coupling_size_MHz": 60.2, "highest_NQR_line_MHz": 18.0}, "Pd3": {"Vzz_1e21_V_per_m2": -3.86, "asymmetry": 0.21, "isotope": "105Pd", "quadrupole_coupling_size_MHz": 61.6, "highest_NQR_line_MHz": 18.3}, "Ag": {"Vzz_1e21_V_per_m2": 3.9, "asymmetry": 0.92}, "Bi": {"Vzz_1e21_V_per_m2": -8.98, "asymmetry": 0.23, "Vzz_axis": "along b", "isotope": "209Bi", "quadrupole_coupling_size_MHz": 91.7, "highest_NQR_line_MHz": 15.2}}}, "structure": {"cell": {"a": 13.033, "b": 4.272, "c": 6.213, "beta": 108.55}, "sites": [["Pd", "2a", 0, 0, 0], ["Pd", "4i", 0.1035, 0, 0.659], ["Pd", "4i", 0.4334, 0, 0.6444], ["Ag", "4i", 0.2152, 0, 0.3477], ["Bi", "4i", 0.3625, 0, 0.0394]], "relaxed_in": "r²SCAN", "starting_structure": "a calculated one from the Alexandria database"}, "ground_state": {"method": "r²SCAN", "program": "our DFT code", "energy_above_hull_meV_per_atom": 92, "magnetic_order": "none"}, "notes_on_the_results": {"notes": ["By Löwdin's projections, Bi's p orbital along the axis of Vzz holds 1.07 electrons, and the two across it 1.05 each on average. These counts move charge from anions to cations, so they compare only between sites with like neighbours, and to about 0.03 electron. In our tests an imbalance of under 0.2 electron followed the gradient poorly.", "The gradient at Pd1, Pd2 and Pd3 is what is left of large parts that cancel. In our repeats of gradients over 0.3 × 10²¹ V/m² that passed our other checks, our DFT code's and VASP's sizes differed by over a quarter at 3 of 36 sites of Pd and 12 of 55 of Pt.", "At Pd1, Pd2, Pd3 and Ag, a coarser mesh of k-points may change the gradient by up to a quarter, or by 0.04 × 10²¹ V/m² where it is small.", "Where the asymmetry is near 1, Vzz's sign and axis say little."]}, "run_times": {"this_property": ["Our DFT code, r²SCAN single point with electric field gradients, 2 runs (9 atoms, 800 eV cutoff): 93 s (1,250 k-points) and 3.3 min (2,640 k-points) on 16 vCPUs (Intel Xeon).", "Our DFT code, r²SCAN single point (9 atoms, 576 k-points): 27 s on 16 vCPUs (Intel Xeon).", "Together these used 85 vCPU-minutes."]}}